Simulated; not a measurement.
{"formula": "BaPd(PO4)2", "space_group": "C2/m", "property": "spin–orbit splittings at the band edges", "method": {"name": "r²SCAN with spin–orbit coupling", "program": "dft", "known_error": "In our tests on 11 semiconductors with no atom heavier than tellurium, r²SCAN's split-off energies were typically 5% under the measured ones (in Carrier and Wei, arXiv:cond-mat/0403409), while its gaps are usually too narrow, and its spin splittings have had only one test against measurement (Sakano et al., arXiv:1205.3005)."}, "notes": ["The bands, and so the gap, were made self-consistent with spin–orbit coupling, with no atom moved.", "The crystal has an inversion, which with time reversal keeps every level twofold, so no band's spins are split.", "Coordinates of k are in the reciprocal axes of the conventional cell.", "The remaining notes are on the crystal's structure and ground state.", "In our tests on compounds of Rh, Ir, Pd, Pt or Au with oxygen or a halogen, the gap in r²SCAN was typically 30 to 50% narrower than HSE06's, which may itself be too wide."], "structure": {"cell": {"a": 7.972, "b": 5.216, "c": 7.779, "beta": 95.59}, "sites": [["Ba", "2a", 0, 0, 0], ["Pd", "2c", 0, 0, 0.5], ["P", "4i", 0.3747, 0, 0.6963], ["O", "4i", 0.2471, 0, 0.5371], ["O", "4i", 0.3152, 0, 0.8753], ["O", "8j", 0.0098, 0.2577, 0.3118]], "relaxed_in": "r²SCAN", "starting_structure": "a calculated one from the Open Quantum Materials Database"}, "values": {"r²SCAN_gap_without_the_coupling_eV": 1.29, "r²SCAN_gap_with_the_coupling_eV": 1.3, "valence_top_at": "zone-boundary point k = (1, 0, 0)", "conduction_bottom_at": "zone-boundary point k = (0.5, 0.5, 0)", "valence_spin_splitting_meV": 0, "valence_spin_splitting_coefficient_α_eV_Å": 0, "conduction_spin_splitting_meV": 0, "conduction_spin_splitting_coefficient_α_eV_Å": 0}, "ground_state": {"method": "r²SCAN", "program": "dft", "energy_above_hull_meV_per_atom": 2, "magnetic_order": "none"}, "notes_on_the_results": {"notes": ["Without the coupling, neither edge is a threefold level that lies clear of the other bands, so no split-off energy is given."]}, "run_times": {"this_property": ["r²SCAN+SOC single point with band energies (12 atoms, 64 k-points, with a search for the band edges over many further k-points): 13 s on 16 vCPUs (AMD EPYC)."]}}